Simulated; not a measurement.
{"formula": "CaMgAgGa2", "space_group": "I-4m2", "property": "Bader charges", "method": {"name": "r²SCAN, with Bader's analysis of the density", "program": "our DFT code", "known_error": "In our tests on over 100 crystals, our DFT code's and VASP's mean charges of an element differed by 0.01 e in the median, and by about 0.3 e at most, in perchlorates, where our DFT code's match a calculation with all the electrons."}, "notes": ["A Bader charge is not an oxidation state: in a salt it's usually smaller, and in an alloy it also counts how the atoms share the space.", "Our own script averages the atoms' charges, and gives any maximum of the density on a bond between two like atoms of a non-metal or metalloid to those atoms.", "Electrons between the atoms, as in an electride, count as an atom's unless the density has a maximum there."], "structure": {"cell": {"a": 4.195, "c": 11.923}, "sites": [["Ca", "2a", 0, 0, 0], ["Mg", "2c", 0, 0.5, 0.25], ["Ag", "2d", 0, 0.5, 0.75], ["Ga", "4e", 0, 0, 0.396]], "relaxed_in": "r²SCAN", "starting_structure": "a calculated one from the Alexandria database"}, "values": {"mean_charges_e": {"Ca": 1.39, "Mg": 1.5, "Ag": -0.88, "Ga": -1.0}, "mean_basin_volumes_Å3": {"Ca": 15.0, "Mg": 7.0, "Ag": 27.2, "Ga": 27.8}}, "ground_state": {"method": "r²SCAN", "program": "our DFT code", "energy_above_hull_meV_per_atom": 100, "magnetic_order": "none"}, "run_times": {"this_property": ["Our DFT code, r²SCAN single point with Bader charges (5 atoms, 864 k-points): 20 s on 4 vCPUs (Intel Xeon)."]}}